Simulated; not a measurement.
{"formula": "Ce", "space_group": "P6_3/mmc", "property": "electric field gradients and quadrupole couplings", "method": {"name": "r²SCAN", "program": "dft", "known_error": "In our tests on 74 crystals, 83 quadrupole couplings of various elements lay typically 10% from the measured ones, and within 25% four times in five, though small ones can be far off."}, "notes": ["Nothing at Ce counts as a value, since the f shell may be partly filled, and this calculation can't be relied on for which of its orbitals are filled.", "Spin–orbit coupling is left out, which can move the gradients at and beside Ce. In our tests it moved some heavy elements' by next to nothing, and Bi's in Bi₂Se₃ by over half.", "The remaining notes are on the crystal's structure and ground state.", "A real form can lie above another if it is made at high pressure or temperature. DFT can also misrank two forms, as r²SCAN puts rutile above anatase, and hcp Co above bcc.", "r²SCAN leaves the 4f electron of trivalent Ce at the Fermi level, which can make an insulator a metal. A partly filled 4f shell has several states in r²SCAN, and a calculation can end in one that is up to 0.1 eV per atom above the lowest."], "caution": "The crystal's structure or ground state is in some doubt; see the notes after the results.", "structure": {"cell": {"a": 3.306, "c": 10.914}, "sites": [["Ce", "2a", 0, 0, 0], ["Ce", "2c", "1/3", "2/3", 0.25]], "relaxed_in": "r²SCAN", "starting_structure": "a calculated one from the Materials Project"}, "values": {"sites": null}, "ground_state": {"method": "r²SCAN", "program": "dft", "energy_above_hull_meV_per_atom": 70, "magnetic_order": "none"}, "notes_on_the_results": {"notes": ["The gradients are for atoms at rest. Vzz is the tensor's principal value of largest size, in 10²¹ V/m², and η its asymmetry. A site's number counts its element's sites in the structure's order. None is given as a value, since a gradient at Ce didn't settle.", "At Ce1, Vzz = +0.83 along c and η = 0. A coarser mesh of k-points changes it by 14%.", "The gradient at Ce2 didn't settle, since its Vzz of about −0.14 changes by 0.07 on a coarser mesh of k-points.", "The remaining notes are on the crystal's structure and ground state.", "Another structure of this formula, a measured one (COD 9010987) in space group Fm-3m, lies 68 meV per atom below the crystal."]}, "run_times": {"this_property": ["r²SCAN single point with electric field gradients (4 atoms, 12,716 k-points): 37 s on 16 vCPUs (AMD EPYC).", "r²SCAN single point with electric field gradients (4 atoms, 5,000 k-points): 51 s on 4 vCPUs (AMD EPYC).", "Together these used 13 vCPU-minutes."]}}